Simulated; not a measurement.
{"formula": "Ba3Fe2SnO9", "space_group": "P-3m1", "property": "lattice thermal conductivity", "of": {"temperature_K": 300}, "method": {"name": "the phonons' Boltzmann equation with three-phonon, four-phonon and isotope scattering but none by electrons or spins, and wave-like tunnelling between branches, on forces from r²SCAN+U", "program": "The DFT code, phono3py 4.13 and FourPhonon 1.3, with our own scripts for the force constants", "known_error": "In our tests near 300 K, some in PBEsol, crystals that were too anharmonic for this method or had imaginary modes came out at 0.3 to 4 times the measured value."}, "notes": ["The crystal is taken as perfectly ordered, and any mixing of its elements on one kind of site, as in a solid solution, would usually lower the conductivity, and greatly if their masses differ widely.", "The forces are those of the ferromagnetic state that was calculated, at 0 K. Heat that the spins carry is left out, and so is their scattering of phonons. That scattering would lower the lattice's part, above all where the spins are disordered. In r²SCAN+U the crystal has no gap, or one of under 0.1 eV. Heat that electrons carry, which is most of a good metal's, is left out, and so is their scattering of phonons. In our test, InAs, InSb and black phosphorus, whose calculated gaps are under 0.1 eV, came within 13% of their measured conductivities. Cu, TiC and θ-TaN came within 15% of the lattice's part in published calculations that have that scattering, but W was 4 times as high. Al was about 2 to 3.5 times as high as published even without it. TiN, HfN, TaC and NbC, which were checked for their high values, were 4 to 9 times as high as published lattice parts.", "An element's sites are numbered in the order in which the structure lists them.", "The supercells' electrons are smeared by 0.2 eV, which weakens any anomaly that comes from the Fermi surface.", "Wavevectors q are in the reciprocal axes of the conventional cell.", "The values leave out spin–orbit coupling.", "The remaining notes are on the crystal's structure and ground state.", "r²SCAN+U can choose the wrong magnetic order, or give one to a crystal that really has none."], "caution": "Some of these results are doubtful; see the notes after them.", "structure": {"cell": {"a": 5.692, "c": 6.957}, "sites": [["Ba", "1a", 0, 0, 0], ["Ba", "2d", "1/3", "2/3", 0.3288], ["Fe", "2d", "1/3", "2/3", 0.8351], ["Sn", "1b", 0, 0, 0.5], ["O", "3e", 0.5, 0, 0], ["O", "6i", 0.1706, 0.8294, 0.6725]], "relaxed_in": "r²SCAN+U (U = 2.5 eV on Fe)", "starting_structure": "a calculated one from the Alexandria database"}, "values": {"conductivity_W_per_m_K": null}, "ground_state": {"method": "r²SCAN+U", "program": "dft", "energy_above_hull_meV_per_atom": 51, "magnetic_order": "ferromagnetic"}, "notes_on_the_results": {"notes": ["The conductivity isn't settled, since at 300 K the calculated widths of its phonons are on average 38.2% of their frequencies, counting none as over 100%, and we trust this perturbation theory only up to 8%. Without four-phonon scattering, whose calculated rates are unsure once they are so high, the mean width would be 18.2%. The fitted force constants give no imaginary phonon.", "The solution itself came to 0.81 W/(m K), as a mean over directions. That and the figures below may be far off, and count as no values. In our tests, crystals that were too anharmonic mostly came out at 0.4 to 0.9 times their measured conductivities, but CuI at 4 times. The force constants were fitted to the forces in 84 randomly displaced supercells, without the long-range forces of Born charges, which need a gap.", "By direction, the solution came to 0.82 W/(m K) in the plane of a and b, and 0.78 along c.", "The heat capacity is 2.72 MJ/(m³ K). In displacements as large as classical thermal motion's, the cubic forces are 19% of the harmonic ones. The strongest bonds set that figure, which says little of a loosely held atom. Over all the modes, most of which carry little heat, the phonons' widths are on average 38.2% of their frequencies, and would be 18.2% without four-phonon scattering. Four-phonon collisions make 39% of the scattering of those that carry the heat.", "Half of the heat is carried by phonons below 86 cm⁻¹, and nine tenths below 398, in a spectrum that reaches 679 and whose widest gap runs from 564 to 645. Half is carried by free paths of over 0.76 nm, in modes that hold 1.5% of the heat capacity. Half is carried by phonons that are faster than 2.6 km/s, and half by those that live longer than 0.42 ps. These medians follow whichever modes still carry the heat, so more scattering can raise them.", "By frequency, in steps of 50 cm⁻¹ from zero, the shares of the heat are 32, 22, 3, 6, 8, 8, 5, 6 and 5%, with 4% above 450. By branch, counted from the lowest at each wavevector, the first 6 carry 6, 35, 13, 1, 1 and 0%, and the other 39 together 45%.", "These are the 8 modes with the largest shares of the heat on this mesh of 567 wavevectors, each with its number of equivalent wavevectors, its frequency, speed and lifetime, and their joint share: branch 2 at q = (1/9, 0, 0), ×6, 28 cm⁻¹, 3.7 km/s, 3.8 ps, 7.3%; branch 2 at q = (0, 1/9, 1/7), ×6, 39 cm⁻¹, 3.6 km/s, 3.5 ps, 5.5%; branch 3 at q = (1/9, 0, 0), ×6, 47 cm⁻¹, 6.0 km/s, 0.99 ps, 5.1%; branch 2 at q = (1/9, 1/9, 1/7), ×12, 54 cm⁻¹, 3.3 km/s, 1.9 ps, 4.2%; branch 2 at q = (1/9, 1/9, 0), ×6, 49 cm⁻¹, 3.4 km/s, 3.0 ps, 3.7%; branch 2 at q = (1/9, 0, 1/7), ×6, 39 cm⁻¹, 3.7 km/s, 2.0 ps, 3.3%; branch 1 at q = (1/9, 0, 0), ×6, 25 cm⁻¹, 3.2 km/s, 1.5 ps, 2.3%; branch 3 at q = (0, 0, 1/7), ×2, 44 cm⁻¹, 6.2 km/s, 0.92 ps, 1.7%. The modes nearest Γ also stand for the longer waves that the mesh misses, so their shares, and those of the lowest frequencies, depend on the mesh. The four-phonon rates are sampled at random, so the lifetime and share of a mode that is scattered mostly that way can be far off.", "It would be 49% higher without four-phonon scattering, the same with one isotope of each element, and the same by relaxation times. Tunnelling between modes gives 64% of it, or 0.52 W/(m K), which is left out of the shares of the heat above. Our own correction for the longest sound waves, which phono3py's mesh samples poorly, gives 4% of the conductivity. In grains of 100 nm, whose walls scatter every phonon, it is 0.79 W/(m K), or 98% as much. That includes 0.52 W/(m K) of tunnelling, which was calculated again with the walls' scattering added to the modes' widths. Of the heat in those grains, tunnelling aside, half is carried below 94 cm⁻¹ and nine tenths below 401, and the lowest three branches carry 52%. With tunnelling, the conductivity within such a grain is 0.81 W/(m K) along a, 0.81 along b and 0.77 along c. Tunnelling isn't calculated again for the mean values without four-phonon scattering and with one isotope of each element, but is held at 0.52 W/(m K).", "By the fitted force constants, the lowest optical mode at Γ is 102 cm⁻¹, moving the atoms mostly perpendicular to c, with 57% of its kinetic energy on O (53% on O1), 24% on Ba (22% on Ba1) and 11% on Sn; and the lowest mode of the waves that double the cell, at A, is 52 cm⁻¹, moving the atoms mostly perpendicular to c, with 63% of its kinetic energy on O (50% on O1 and 13% on O2) and 36% on Ba (26% on Ba1 and 11% on Ba2). A mode can be low because its atoms are heavy, so these shares needn't show which atom is held most loosely.", "At 300 K its phonons are strongly damped. Heat then also shifts their frequencies, which is left out, and can change the value by a third or more.", "A separate calculation of its harmonic spectrum, by frozen waves, found no imaginary mode at its own wavevectors.", "The remaining notes are on the crystal's structure and ground state.", "The ground state's Fermi level lies about 1.4 eV below a gap of about 0.4 eV, with 2 holes between them for every 15 atoms.", "The crystal comes out as a metal with its U, which suits insulators: a U favours moments, and an order of charges or orbitals that would open a gap can be missed."]}, "run_times": {"this_property": ["Drawing of randomly displaced supercells: 2 s on 4 vCPUs (AMD EPYC).", "r²SCAN+U single point, 88 runs (spin-polarised): from 32 s (45 atoms, 3×3×3 k-mesh) to 2.9 min (75 atoms, 48 k-points) on 16 vCPUs (AMD EPYC), summing to 1.7 h.", "phono3py and FourPhonon, phonon Boltzmann transport with three-phonon scattering and randomly sampled four-phonon processes, after a fit of force constants to given forces (15 atoms, 567 three-phonon q-points): 15 min on 16 vCPUs (AMD EPYC).", "Together these used 31 vCPU-hours."]}}